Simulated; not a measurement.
{"material": "amorphous Si₁₅Se₅₂.₇Te₃₂.₃", "family": "chalcogenide glasses", "design": {"Ge": 0, "As": 0, "Sb": 0, "Si": 15, "Ga": 0, "chalcogens": {"Se": 62, "Te": 38}}, "nominal_atomic_percent": {"Si": 15, "Se": 52.7, "Te": 32.3}, "method": "A learned potential (a NEP fitted to r²SCAN-D3) cooled 16 melts of about 400 atoms from 1400 K at 0.5 K/ps in LAMMPS. The melts were cooled under 0.1 GPa, which was then released. The densities and neighbours are the potential's, at 300 K, over the 16 that stayed amorphous. The mean coordination counts an atom's neighbours, which lie within 1.18 times the sum of the covalent radii. The neighbours are counted in the same way. The rest are means over small cells, which the potential quenched faster. r²SCAN-D3 in the DFT code relaxed the atoms without spin, in a cell whose volume the potential had set, and HSE06 was run on the result. A gap lies between a cell's highest filled and lowest empty levels at Γ. The gap without tail states leaves about four orbitals per hundred atoms out of each band. The formation energy is from the elements' crystals, with no correction. The quench is many orders of magnitude faster than any real melt's, and the glass has no hydrogen or pores, so a deposited film may be denser or lighter. This composition may crystallise or unmix when it is really melted. In tests r²SCAN-D3 lowered the potential's resting cells by 20 to 75 meV/atom, so the potential's structures are approximate.", "check_against_measurements": {"summary": "This method's density was compared with 44 bulk chalcogenide glasses. It was 5% low on average and 12% low at worst, and a change between any two was off by 4.4% (root mean square). Between like glasses of one series it did no better than keeping the volume of an atom constant. The error follows the composition, for a reason that is unchecked. Ge–As–Se glasses with at most 25% Ge and at least 60% Se were 6 to 10% too light and GeS₂ 12%, while selenides with 33 to 40% Ge were within 2%, glasses with Ga within about 3%, and tellurides 0 to 5% too light. The number density is the same quantity over the known mean mass, so it has the same errors. No deposited film was compared, and nor was any gap, formation energy or coordination number.", "properties": {"density": {"bar": "met", "least_change_taken_as_resolved": "13%"}, "number density": {"bar": "met", "least_change_taken_as_resolved": "13%"}}}, "density_g_per_cm3": {"mean": 4.282, "standard_error": 0.008}, "atoms_per_nm3": {"mean": 29.624, "standard_error": 0.052}, "mean_coordination": {"mean": 2.348, "standard_error": 0.004}, "formation_energy_ev_per_atom": {"mean": -0.115, "standard_error": 0.003}, "r2scan_gap_ev": {"mean": 0.629, "standard_error": 0.124}, "r2scan_gap_without_tail_states_ev": {"mean": 1.303, "standard_error": 0.043}, "hse06_gap_ev": {"mean": 0.923, "standard_error": 0.182}, "hse06_gap_without_tail_states_ev": {"mean": 1.76, "standard_error": 0.048}, "each_glass_density_g_per_cm3": [4.243, 4.264, 4.325, 4.297, 4.325, 4.279, 4.287, 4.24, 4.271, 4.283, 4.295, 4.264, 4.249, 4.316, 4.242, 4.327], "neighbours": {"Si": {"Se": {"number": 3.945, "distance_angstrom": 2.293}, "Te": {"number": 0.055, "distance_angstrom": 2.528}}, "Se": {"Si": {"number": 1.123, "distance_angstrom": 2.293}, "Se": {"number": 0.247, "distance_angstrom": 2.388}, "Te": {"number": 0.637, "distance_angstrom": 2.603}}, "Te": {"Si": {"number": 0.026, "distance_angstrom": 2.528}, "Se": {"number": 1.039, "distance_angstrom": 2.603}, "Te": {"number": 1.072, "distance_angstrom": 2.829}}}, "small_cells": {"asked": 6, "relaxed": 6, "with_hse06": 6, "whose_relaxation_ended_early": 0, "with_crystalline_order": 0}, "run_times": ["a learned potential's quench at 0.5 K/ps in LAMMPS, 4 melts to a run, 4 runs (399 to 400 atoms): 4,478 to 5,227 s each on 4 vCPUs (AMD EPYC).", "a learned potential's quench of 6 small cells in LAMMPS (80 atoms): 214 s on 4 vCPUs (AMD EPYC).", "r²SCAN-D3 relaxation, 6 runs (80 to 81 atoms): 362 to 782 s each on 16 vCPUs (AMD EPYC, Intel Xeon).", "r²SCAN-D3 single point, 6 runs (80 to 81 atoms): 10 to 18 s each on 16 vCPUs (AMD EPYC, Intel Xeon).", "HSE06 single point, 6 runs (80 to 81 atoms): 26 to 43 s each on 16 vCPUs (AMD EPYC)."]}